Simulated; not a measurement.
{"fragment": "Al(C2H5)2", "formula": "AlC4H10", "face": "Al₃Ta(110)", "about": "Part of a network of reactions for the thermal atomic layer deposition of Al3Ta on itself. The slab was cut from the crystal at rev-vdW-DF2's lattice (a = 3.846, c = 8.550 Å), and is 8.1 Å thick, with its lowest 57% of atoms held and Al outermost. In rev-vdW-DF2 it had the lowest surface energy of 23 endings of 9 low-index faces that aren't polar, each in its smallest cell, at chemical potentials midway between those of the film's equilibria with its two neighbouring solids. In rev-vdW-DF2's tests of this slab with Cl, CO and an adatom, a finer k-mesh than the energies' moved an energy of adsorption by up to 0.01 eV (0.7%), a wider cell (where the site was the same) by 0.01 eV (0.6%), and more held layers by 0.04 eV (2.3%), where the percentages are of those energies' mean size.", "method": "Plane-wave PAW DFT. rev-vdW-DF2 made the structures and vibrations, from starts that learned potentials proposed, and r²SCAN+rVV10, optB88-vdW and RPBE are single points on those structures. optB88-vdW is close kin to rev-vdW-DF2, so their agreement shows little, and RPBE has no dispersion, so it binds large fragments too weakly. A star marks what is adsorbed. Each fragment is alone in its cell on a clean face, where a film that grows is crowded and rough. Energies are electronic, with no zero-point energy unless they say so. The slab is Al66Ta18, with its lowest 48 atoms held, in a cell of 1.40 nm² by 27.5 Å, with a dipole correction. Its k-mesh is 2×2 shifted for structures and 3×3 for energies, which are extrapolated from a Gaussian smearing of 0.2 eV. Each energy had a search for lower electronic states. rev-vdW-DF2's also tested for a magnet, and the other methods have spin only where it found one. Free molecules and solids were relaxed in rev-vdW-DF2 too, in cells and meshes of their own, and each method has one cutoff for them and the slab. Atoms count as bonded within 1.22 times the sum of their covalent radii plus 0.1 Å, and hollows of different stacking aren't told apart. Wavenumbers are with the slab held still, so by the reduced mass the stretch of a bond to one of its atoms is too low, by up to about half where that atom is much the lighter.", "search": "The learned potential PET-MAD relaxed 112 starts, which were made by docking it at random sites. It then tried 96 changes to the lowest. Another learned potential relaxed 144 more starts. DFT relaxed 5 of the proposed structures.", "known_errors": ["Against 9 binding energies of H, O and small molecules on Ru, Rh and Ir, derived from measurements, the mean absolute error was 0.33 eV (29% of the mean size) in rev-vdW-DF2, 0.49 (43%) in r²SCAN+rVV10, 0.33 (29%) in optB88-vdW and 0.29 (25%) in RPBE. In rev-vdW-DF2, all of them were too strong. RPBE's error is mostly that of NH₃ and two alkanes, which it binds too weakly or not at all. In rev-vdW-DF2, 7 differences between them of over 0.2 eV (0.61 on average) were 25% off, and 100% had the right sign. So rev-vdW-DF2 missed our pass mark (0.2 eV and 25%, with differences under 50% off and 85% right in sign). Trends between faces are barely tested. No measured case had a halogen, a precursor or a large ligand, or was on Mo or a compound.", "In all 26 whole reactions that were checked against tabulated enthalpies (of metal halides, carbonyls and RuO₄), all four methods put the way from the gaseous precursor to the film too far uphill, by a mean 1.6 to 1.9 eV a molecule (47% to 57% of the mean size). Their spread doesn't show this error, and how it's shared among the steps is unknown.", "A random 75 early fragments were searched again, about three times as hard and from another seed. In rev-vdW-DF2 that found a state over 0.1 eV lower (3% of a mean formation energy) in 6 of them, by at most 0.8 eV. The larger ones among them had had about 50 to 65 starts on PET-MAD, where later ones have 112."], "first_starts_that_became_something_else_on_PET-MAD": {"Al(C2H5)* + C2H5*": 1}, "formation_energy_eV": {"reaction": "Al(solid) + 4 CH4(g) → Al(C2H5)2* + 3 H2(g)", "rev-vdW-DF2": 2.11, "r²SCAN+rVV10": 2.38, "optB88-vdW": 1.96, "RPBE": 3.19, "range": "1.23 eV, 51% of their mean size (0.42 eV without RPBE)", "signs": "agree"}, "in_rev-vdW-DF2": {"bonded": "Al to 4 Al and 1 Ta", "bonds_to_the_slab_Å": {"Al1–Ta(s)": [2.86], "Al1–Al(s)": [3.02, 3.02, 3.03, 3.03]}, "own_bonds_Å": {"Al1–C2": 2.01, "C2–C5": 1.54, "Al1–C9": 2.01, "C9–C12": 1.54}, "bader_charge_e": -0.0, "bader_charges_e": {"Al1": 1.51, "C2": -0.65, "C5": 0.03, "C9": -0.65, "C12": 0.03}, "work_function_eV": {"clean": 4.01, "with_it": 4.09}, "d_band_centre_of_the_bonded_atoms_when_clean_eV": 0.47, "largest_move_of_a_slab_atom_Å": 0.03, "wavenumbers_cm-1": "33 41 43 64 75 107 126 130 150 192 215 264 288 507 551 596 624 889 893 921 929 965 965 1154 1155 1207 1209 1356 1359 1384 1387 1437 1441 1450 1452 2888 2891 2906 2906 2924 2926 2956 2956 2979 2981", "poses_and_their_eV_above_it_on_the_structures_mesh": [["Al to 4 Al and 1 Ta", 0.0], ["Al to 3 Al and 1 Ta; C to 1 Al", 0.01], ["Al to 3 Al and 1 Ta; C to 1 Al", 0.03]], "structure_Å": "Al1 0.00 0.00 1.60; C2 1.64 0.02 2.76; H3 2.57 0.02 2.16; H4 1.65 -0.93 3.33; C5 1.64 1.20 3.75; H6 1.68 2.17 3.22; H7 0.73 1.22 4.37; H8 2.51 1.18 4.43; C9 -1.64 -0.02 2.75; H10 -1.66 0.93 3.32; H11 -2.57 -0.03 2.16; C12 -1.65 -1.20 3.75; H13 -2.51 -1.17 4.43; H14 -0.74 -1.20 4.38; H15 -1.68 -2.17 3.23; Ta(s) 0.00 0.00 -1.26; Al(s) 1.38 -2.16 -0.01; Al(s) -1.38 2.16 -0.01; Al(s) -1.38 -2.16 -0.01; Al(s) 1.39 2.16 -0.01"}, "run_times": ["a search for a fragment's poses with the learned potential PET-MAD (99 atoms): 980 s on 16 vCPUs (AMD EPYC).", "relaxations with a learned potential, and not DFT (99 atoms): 17 s on one shared H100.", "rev-vdW-DF2 relaxation of a slab, 6 runs (84 to 99 atoms): 35 to 355 s each on 16 vCPUs (AMD EPYC, Intel Xeon).", "rev-vdW-DF2 single point on a slab, with a search for lower electronic states, 4 runs (84 to 99 atoms): 17 to 1,035 s each on 16 vCPUs (AMD EPYC, Intel Xeon).", "r²SCAN+rVV10 single point on a slab, with a search for lower electronic states, 2 runs (84 to 99 atoms): 101 to 174 s each on 16 vCPUs (AMD EPYC).", "optB88-vdW single point on a slab, with a search for lower electronic states, 2 runs (84 to 99 atoms): 38 to 51 s each on 16 vCPUs (AMD EPYC).", "RPBE single point on a slab, with a search for lower electronic states, 2 runs (84 to 99 atoms): 40 to 43 s each on 16 vCPUs (AMD EPYC).", "rev-vdW-DF2 force constants of an adsorbate by finite differences in the DFT code, 3 runs (99 atoms): 545 to 1,816 s each on 16 vCPUs (AMD EPYC, Intel Xeon)."]}